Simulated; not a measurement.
{"formula": "MgGa2O4", "space_group": "P4_122", "property": "point defect", "of": {"defect": "Si on Ga's site", "site": ["Ga", "4b", 0.5, 0.2427, 0]}, "method": {"name": "r²SCAN supercell at one k-point, searched from several starting structures in PBEsol, corrected for its size, and set against HSE06's band edges", "program": "VASP 6.6.1, with our DFT code for the band edges and the permittivity, and pydefect 0.10.1 for the correction"}, "notes": ["Charges from +1 to −1 were calculated, in a supercell of 112 atoms whose images lie 11.7 Å apart. There, at one mean-value k-point, away from Γ, VASP relaxed eleven defect structures with PBEsol, and then, with r²SCAN, the best at each charge that the defect held. A relaxation stops, often at its first step in the second functional, once it is predicted to gain under 4 meV more in the first or 8 meV in the second, and that gain is counted. One that runs out of steps may have up to 50 meV left. The size correction (after Kumagai and Oba) uses a static permittivity of 9.5 to 9.6 by axis. Of two sites it is on the one that is lowest at a charge of +1, by 0.01 eV in PBEsol. Its other charges were started only there, and on another site its levels may differ.", "The remaining notes are on the crystal's structure and ground state.", "The gap in r²SCAN is typically 20 to 30% too narrow, by our tests."], "caution": "Some of these results are doubtful; see the notes after them.", "values": {"host_band_gap_eV": 4.76, "stable_charges": [1, 0], "further_charges_may_be_stable": true, "transition_levels": [{"charges": "+1/0", "above_valence_band_eV": 4.71, "below_conduction_band_eV": 0.04, "kind": "shallow donor"}], "formation_energy_with_fermi_level_at_valence_band_top_eV": {"+1": -2.8, "0": 1.91}, "formation_energy_with_fermi_level_in_mid_gap_eV": -0.42, "growth_for_these_energies": {"favours_the_defect": "most", "chemical_potentials_from_elements_at_0_K_eV": {"Si": -2.31, "Ga": -0.18}, "in_equilibrium_with": ["solid GaO from our own calculations", "solid MgSiO₃ from the Materials Project"]}}, "structure": {"cell": {"a": 5.849, "c": 8.264}, "sites": [["Mg", "4a", 0, 0.2448, 0], ["Ga", "4b", 0.5, 0.2427, 0], ["Ga", "4c", 0.2533, 0.2533, 0.375], ["O", "8d", 0.0106, 0.2579, 0.751], ["O", "8d", 0.258, 0.4865, 0.9899]], "relaxed_in": "r²SCAN", "starting_structure": "a calculated one from the Open Quantum Materials Database"}, "ground_state": {"method": "r²SCAN", "program": "our DFT code", "energy_above_hull_meV_per_atom": 0, "magnetic_order": "none"}, "notes_on_the_results": {"notes": ["Aligned by the mean electrostatic potential, HSE06's valence-band top lies 0.81 eV below r²SCAN's, and its conduction-band bottom 0.29 eV above r²SCAN's, whose gap is 3.66 eV with the supercell's settings. Unless it is said below, a deep level stays put while those edges move, so its depth changes by that edge's shift.", "The level (+1/0) is shallow: no deeper state of its electron was found by a search that began in PBEsol, and a hydrogen-like model with a calculated band mass of 0.3 free-electron masses binds it by roughly 0.045 eV.", "At a charge of +1, it has 6 O at 1.80 to 1.85 Å, where Ga had 6 O at 1.96 to 2.01 Å.", "At a charge of −1 the extra electrons spread widely from each of the search's usual starting structures that settled in PBEsol, whose conduction band lies too low. So four distorted starting structures were relaxed again at a k-point where that band lies 0.81 eV higher. None gave a settled structure with those electrons localised in the gap. A DX centre isn't ruled out.", "O₂ is taken as no richer than at 1000 K and 1 bar, and all else is at 0 K. With the Fermi level less than 2.80 eV above the valence-band top its energy is below zero, so it would form until it had pushed the Fermi level back.", "Only the nearest neighbours are listed, so longer bonds may be left out. HSE06 often makes so wide a gap too narrow, by a few tenths of an eV or, in the widest, by over 2 eV, so levels may lie further from one edge or both than is given, and one just inside the true gap may be missed. The edges' error also passes into the formation energies of charged states, and of those with a shallow or localised carrier."], "on_the_method": {"known_error": "Twenty donors' levels were 0.15 eV from measured ones on average, but the seven deeper than 0.1 eV were 0.4 off and the worst 1.4; formation energies were 0.5 eV off for Schottky and Frenkel pairs, nearly all in halides, and a like calculation of neutral oxygen vacancies was 0.8 eV off."}}, "run_times": {"this_property": ["Our DFT code, r²SCAN single point (28 atoms, 36 k-points): 18 s on 4 vCPUs (AMD EPYC).", "Our DFT code, HSE06 single point (28 atoms, 32 k-points): 75 s on 16 vCPUs (AMD EPYC).", "Our DFT code, r²SCAN single point with band energies (28 atoms, 64 k-points, bands at 4 k-points): 19 s on 4 vCPUs (Intel Xeon).", "Our DFT code, r²SCAN DFPT Γ-point phonons, permittivity and Born charges with their ground state (28 atoms, 36 k-points, further k-points of its own for the field's response): 76 s on 16 vCPUs (AMD EPYC).", "pydefect, finite-size charge corrections, 12 runs: 2 to 3 s each on 4 vCPUs (AMD EPYC), summing to 26 s.", "Its runs, timed or not, include those on the perfect crystal, and any on an element, but not those behind its hull of competing phases."]}}